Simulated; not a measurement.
{"formula": "MgI2", "space_group": "P-3m1", "property": "relaxed structure and ground state", "method": {"name": "BLYP", "program": "dft", "in_general": "The crystal is relaxed with density functional theory in a plane-wave PAW code, using BLYP, a GGA functional, with spin. DFT starts from a learned potential's guess (PET-MAD or PET-OMat) where that lies near the starting structure, and from the starting structure too where the guess goes far. A few collinear magnetic orders are tried wherever a moment survives, and the relaxation keeps the starting symmetry unless such an order lowers it. All this is at 0 K, for perfectly ordered crystals, without zero-point energy, spin–orbit coupling, a Hubbard U or long-range dispersion forces.", "caveats": ["Spin–orbit coupling, which is left out, may narrow this gap. In our tests on 207 iodides, pooled over methods from PBE and r²SCAN to hybrids and G₀W₀, it took 0.2 eV off the gap in the median, and up to 0.5."]}, "caution": "Some of these results are doubtful; see the notes after them.", "structure": {"cell": {"a": 4.312, "c": 11.94}, "sites": [["Mg", "1a", 0, 0, 0], ["I", "2d", "1/3", "2/3", 0.1401]], "relaxed_in": "BLYP", "starting_structure": "a measured one from the Crystallography Open Database", "before_relaxation": {"space_group": "P-3m1", "cell": {"a": 4.154, "c": 6.862}, "sites": [["Mg", "1a", 0, 0, 0], ["I", "2d", "1/3", "2/3", 0.2424]]}}, "values": {"volume_Å3_per_atom": 64.08, "density_g_per_cm3": 2.4, "formation_energy_eV_per_atom": -1.126, "band_gap_eV": 3.65, "least_direct_gap_eV": 3.79, "magnetic_order": "none"}, "measured": ["The calculation began from the structure of COD 2013551 (Brogan et al., Acta Crystallographica C, 2003, doi:10.1107/S0108270103025769)."], "notes_on_the_results": {"notes": ["Relaxed MgI₂: space group P-3m1, 3 atoms in the primitive cell, 64.08 Å³ per atom, 2.40 g/cm³", "Neighbours: Mg has 6 I at 3.00 Å [MgI₆ octahedron]. I has 3 Mg at 3.00 Å.", "The strongest bonds, judged by their lengths, form layers.", "DFT ends in this structure from a learned potential's guess, which lay near the starting structure.", "Formation energy: −1.126 eV per atom, from hcp Mg (space group P6_3/mmc) and solid I₂ (space group Cmce).", "Magnetism: no moments survive from a start with parallel spins.", "Band gap (BLYP): 3.65 eV, indirect, from Γ to L. The least direct gap is 3.79 eV, at Γ. Spin–orbit coupling, which is left out, may narrow this gap. In our tests on 207 iodides, pooled over methods from PBE and r²SCAN to hybrids and G₀W₀, it took 0.2 eV off the gap in the median, and up to 0.5."], "on_the_method": {"caveats": ["Its layers, chains or molecules are all but unbound in this functional, so its volume probably depends on where the relaxation stopped."]}}, "run_times": {"this_calculation": ["BLYP single point (3 atoms, 144 k-points, spin-polarised): 3 s on 4 vCPUs (AMD EPYC).", "BLYP relaxation, 3 runs (3 atoms): from 3 s (54 k-points, cell with vacuum, 2 steps) to 17 s (144 k-points, 30 steps) on 4 vCPUs (AMD EPYC), summing to 23 s.", "BLYP single point with band energies, 2 runs (3 atoms, 54 k-points, cell with vacuum): 3 s (bands at 58 k-points) and 3 s (bands at 11 k-points) on 4 vCPUs (AMD EPYC).", "Together these used 2.1 vCPU-minutes."]}}